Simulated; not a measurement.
{"series": "Co adatoms on Pt(111), under strain", "what_changes": "the biaxial strain", "about": "These values are gathered from the members' own records, and the series may have further members that aren't given here. A pair of members is compared in the methods that have both. The methods disagree on it if two put it in opposite orders, each by more than any stated margin, and it's otherwise too close to tell if one is within that margin. Signs are counted likewise. A percentage is null where the mean size is within the margin. Agreement between methods doesn't show that they're right.", "quantities": [{"quantity": "barrier for hopping, in the easiest direction, in eV", "methods_and_checks": [{"for": ["3% of biaxial compression", "1.5% of biaxial compression", "1.5% of biaxial tension", "3% of biaxial tension"], "about": "Plane-wave PAW in the DFT code. Sites and paths were searched on a learned potential that was corrected to each member's first method, and were converged in every semilocal one, while any hybrid's values are single points. A barrier for hopping is the highest saddle on the lowest route that was found from the adatom's lowest site to a copy of it, less that site's energy. On flat faces, mostly of metals, r²SCAN+rVV10's barriers have a median error of 26% against 87 measurements, which misses our mark of 20%. No strained, capped, alloyed or partly covered metal was among them."}, {"for": ["no strain"], "about": "Plane-wave PAW in the DFT code. Sites and paths were searched on a learned potential that was corrected to each member's first method, and were converged in every semilocal one, while any hybrid's values are single points. A barrier for hopping is the highest saddle on the lowest route that was found from the adatom's lowest site to a copy of it, less that site's energy. On flat faces, mostly of metals, r²SCAN+rVV10's barriers have a median error of 26% against 87 measurements, which misses our mark of 20%."}], "members": [{"member": "3% of biaxial compression", "note": "Its own record lists a doubt.", "r²SCAN+rVV10": 0.176, "PBEsol": 0.206, "RPBE": 0.163}, {"member": "1.5% of biaxial compression", "note": "Its own record lists a doubt.", "r²SCAN+rVV10": 0.182, "PBEsol": 0.223, "RPBE": 0.17}, {"member": "no strain", "note": "Its own record lists a doubt.", "r²SCAN+rVV10": 0.159, "PBEsol": 0.232, "RPBE": 0.186}, {"member": "1.5% of biaxial tension", "note": "Its own record lists a doubt.", "PBEsol": 0.273, "r²SCAN+rVV10": 0.209, "RPBE": 0.221}, {"member": "3% of biaxial tension", "note": "Its own record lists a doubt.", "PBEsol": 0.349, "r²SCAN+rVV10": 0.226, "RPBE": 0.269}], "agreement": {"margin": 0.02, "all methods": {"on_each_member's_sign": {"agree": 5, "disagree": 0}, "on_each_pair's_order": {"agree": 6, "disagree": 0, "too_close_to_tell": 4}}, "PBEsol against r²SCAN+rVV10": {"on_each_member's_sign": {"agree": 5, "disagree": 0}, "on_each_pair's_order": {"agree": 6, "disagree": 0, "too_close_to_tell": 4}, "mean_difference": 0.0662, "mean_absolute_difference_as_percent_of_the_mean_size": 34.8, "mean_absolute_difference_in_changes_between_members_as_percent_of_their_mean_size": 130.5}, "RPBE against r²SCAN+rVV10": {"on_each_member's_sign": {"agree": 5, "disagree": 0}, "on_each_pair's_order": {"agree": 6, "disagree": 0, "too_close_to_tell": 4}, "mean_difference": 0.0114, "mean_absolute_difference_as_percent_of_the_mean_size": 11.2, "mean_absolute_difference_in_changes_between_members_as_percent_of_their_mean_size": 90.4}}}, {"quantity": "adsorption energy, in eV", "methods_and_checks": ["Plane-wave PAW in the DFT code. Sites and paths were searched on a learned potential that was corrected to each member's first method, and were converged in every semilocal one, while any hybrid's values are single points. An adsorption energy is from the clean slab and the free atom, and is negative where the atom binds. Against 26 measured adsorption energies of metal atoms, nearly all on metals, r²SCAN+rVV10's median error is 26% (0.53 eV; always guessing the measured median gives 15%), and it binds too strongly in 21. That misses our mark of 10%."], "members": [{"member": "3% of biaxial compression", "note": "Its own record lists a doubt.", "r²SCAN+rVV10": -4.065, "PBEsol": -4.343, "RPBE": -3.294}, {"member": "1.5% of biaxial compression", "note": "Its own record lists a doubt.", "r²SCAN+rVV10": -4.093, "PBEsol": -4.387, "RPBE": -3.333}, {"member": "no strain", "note": "Its own record lists a doubt.", "r²SCAN+rVV10": -4.154, "PBEsol": -4.478, "RPBE": -3.414}, {"member": "1.5% of biaxial tension", "note": "Its own record lists a doubt.", "PBEsol": -4.631, "r²SCAN+rVV10": -4.222, "RPBE": -3.528}, {"member": "3% of biaxial tension", "note": "Its own record lists a doubt.", "PBEsol": -4.826, "r²SCAN+rVV10": -4.318, "RPBE": -3.669}], "agreement": {"margin": 0.02, "all methods": {"on_each_member's_sign": {"agree": 5, "disagree": 0}, "on_each_pair's_order": {"agree": 10, "disagree": 0}}, "PBEsol against r²SCAN+rVV10": {"on_each_member's_sign": {"agree": 5, "disagree": 0}, "on_each_pair's_order": {"agree": 10, "disagree": 0}, "mean_difference": -0.363, "mean_absolute_difference_as_percent_of_the_mean_size": 8.7, "mean_absolute_difference_in_changes_between_members_as_percent_of_their_mean_size": 90.6}, "RPBE against r²SCAN+rVV10": {"on_each_member's_sign": {"agree": 5, "disagree": 0}, "on_each_pair's_order": {"agree": 10, "disagree": 0}, "mean_difference": 0.723, "mean_absolute_difference_as_percent_of_the_mean_size": 17.3, "mean_absolute_difference_in_changes_between_members_as_percent_of_their_mean_size": 48.8}}}]}